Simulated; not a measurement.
{"formula": "Ca3Au2Zn4", "space_group": "C2/m", "property": "relaxed structure and formation energy", "method": {"name": "r²SCAN", "program": "our DFT code", "known_error": "On alloys and other crystals with few anions or none in our tests, it missed measured formation enthalpies by 0.05 eV per atom and volumes by 1.5% on average. Its competing phases and elements may have used any of our builds. Put on one zero, their energies agreed within 0.13 meV per atom in nine of ten, but about one magnetic run in fifty ended in another state."}, "notes": ["A learned potential took the relaxation's first steps, and DFT finished it. No distortion of lower symmetry was looked for, except any that an order of spins or orbitals brings, so the crystal may be unstable against one.", "The values with spin–orbit coupling rest on a further run, with no atom moved. All the others leave it out. In our tests on six compounds, our DFT code and VASP differed by 0.01 eV per atom on average in the coupling's effect on the formation energy.", "The hull is built from a list of measured and predicted phases of these elements, in the same method. Most of those were relaxed by a learned potential and then loosely by DFT, which in a few left the potential's cell as it was.", "In our tests the cohesive energies of 22 transition metals missed by 0.4 eV per atom on average, and a compound carries its elements' errors in proportion.", "The states at the Fermi level are averaged over about 0.1 eV.", "A label such as Ca1 counts that element's sites, in the structure's order.", "The formation energy is relative to fcc Ca, fcc Au and hcp Zn.", "Our list of phases has no other structure of this formula, so none was compared."], "values": {"formation_energy_eV_per_atom": -0.515, "energy_above_hull_meV_per_atom": 30, "cohesive_energy_eV_per_atom": 2.62, "band_gap_eV": 0.0, "states_at_fermi_level_per_eV_per_atom": 0.55, "unenhanced_sommerfeld_coefficient_mJ_per_K2_per_mol_of_atoms": 1.3, "density_g_per_cm3": 6.58, "volume_Å3_per_atom": 21.75, "magnetic_order": "none", "formation_energy_with_spin_orbit_eV_per_atom": -0.526, "band_gap_with_spin_orbit_eV": 0.0, "states_at_fermi_level_with_spin_orbit_per_eV_per_atom": 0.54, "dimensions_of_bonding": 3, "is_polar": false, "nearest_neighbours_Å": {"Zn–Zn": 2.51, "Au–Zn": 2.6, "Ca–Au": 3.15, "Ca–Zn": 3.15}, "neighbours": {"Ca1": "8 Zn (2 at 3.15, 2 at 3.16 and 4 at 3.23 Å), 4 Au at 3.15 Å and 2 Ca at 3.76 Å", "Ca2": "4 Au (1 at 3.17, 2 at 3.19 and 1 at 3.25 Å), 8 Zn at 3.18 to 3.23 Å and 2 Ca at 3.76 and 3.84 Å", "Au": "3 Zn (2 at 2.60 and 1 at 2.61 Å) and 6 Ca at 3.15 to 3.25 Å", "Zn1": "1 Zn at 2.51 Å, 2 Au at 2.60 Å and 6 Ca at 3.15 to 3.23 Å", "Zn2": "2 Zn at 2.54 Å, 1 Au at 2.61 Å and 6 Ca (1 at 3.16, 1 at 3.22 and 4 at 3.23 Å)"}, "lowest_mixture_of_other_formulas": [{"formula": "CaAuZn", "space_group": "Pnma", "share_of_atoms": 0.667, "formation_energy_eV_per_atom": -0.66, "structure_is_by_analogy": true}, {"formula": "CaZn2", "space_group": "Imma", "share_of_atoms": 0.333, "formation_energy_eV_per_atom": -0.318, "structure_is_from": "the Materials Project"}], "energy_above_that_mixture_meV_per_atom": 30}, "structure": {"cell": {"a": 10.831, "b": 4.472, "c": 8.575, "beta": 109.53}, "sites": [["Ca", "2a", 0, 0, 0], ["Ca", "4i", 0.327, 0, 0.339], ["Au", "4i", 0.3949, 0, 0.7288], ["Zn", "4i", 0.0447, 0, 0.3824], ["Zn", "4i", 0.2747, 0, 0.947]], "relaxed_in": "r²SCAN", "before_relaxation": {"source": "a calculated one from the Alexandria database", "space_group": "C2/m", "cell": {"a": 10.936, "b": 4.505, "c": 8.724, "beta": 110.56}, "sites": [["Ca", "2a", 0, 0, 0], ["Ca", "4i", 0.3256, 0, 0.3407], ["Au", "4i", 0.396, 0, 0.7301], ["Zn", "4i", 0.0419, 0, 0.3806], ["Zn", "4i", 0.2756, 0, 0.9474]]}}, "notes_on_the_results": {"notes": ["No lower state came from starting with parallel or opposed spins."]}, "run_times": {"relaxation_and_ground_state": ["The learned potential PET-MAD, first guess at the structure, which DFT may not use (9 atoms): 12 s on 4 vCPUs (AMD EPYC).", "Our DFT code, r²SCAN single point, 3 runs (9 atoms): from 13 s (180 k-points, light settings) to 15 s (50 k-points, spin-polarised) on 4 vCPUs (AMD EPYC), summing to 41 s.", "Our DFT code, r²SCAN single point, 10 runs: from 8 s (9 atoms, 180 k-points, spin-polarised, light settings) to 25 s (18 atoms, 90 k-points, spin-polarised, light settings) on 16 vCPUs (AMD EPYC), summing to 2.4 min.", "Our DFT code, r²SCAN relaxation (9 atoms, 240 k-points, 5 steps): 18 s on 16 vCPUs (AMD EPYC).", "Our DFT code, r²SCAN single point with band energies (9 atoms, 240 k-points, bands at 346 k-points): 21 s on 16 vCPUs (AMD EPYC).", "Our DFT code, r²SCAN single point with density of states (9 atoms, 98 k-points, 784-point k-mesh for the density of states): 10 s on 16 vCPUs (AMD EPYC).", "Our DFT code, r²SCAN+SOC single point with density of states (9 atoms, 98 k-points, 784-point k-mesh for the density of states): 53 s on 16 vCPUs (AMD EPYC).", "Together these used 70 vCPU-minutes."]}}